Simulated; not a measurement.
{"formula": "WIr3Ga2", "space_group": "P4/mmm", "property": "relaxed structure and formation energy", "method": {"name": "r²SCAN", "program": "our DFT code", "known_error": "On alloys and other crystals with few anions or none in our tests, it missed measured formation enthalpies by 0.05 eV per atom and volumes by 1.5% on average. Its competing phases and elements may have used any of our builds. Put on one zero, their energies agreed within 0.13 meV per atom in nine of ten, but about one magnetic run in fifty ended in another state."}, "notes": ["A learned potential took the relaxation's first steps, and DFT finished it. No distortion of lower symmetry was looked for, except any that an order of spins or orbitals brings, so the crystal may be unstable against one.", "The values with spin–orbit coupling rest on a further run, with no atom moved. All the others leave it out. In our tests on six compounds, our DFT code and VASP differed by 0.01 eV per atom on average in the coupling's effect on the formation energy.", "The hull is built from a list of measured and predicted phases of these elements, in the same method. Most of those were relaxed by a learned potential and then loosely by DFT, which in a few left the potential's cell as it was.", "In our tests the cohesive energies of 22 transition metals missed by 0.4 eV per atom on average, and a compound carries its elements' errors in proportion.", "The states at the Fermi level are averaged over about 0.1 eV.", "A label such as Ir1 counts that element's sites, in the structure's order.", "The formation energy is relative to bcc W, fcc Ir and α-Ga.", "Our list of phases has no other structure of this formula, so none was compared."], "values": {"formation_energy_eV_per_atom": -0.39, "energy_above_hull_meV_per_atom": 52, "cohesive_energy_eV_per_atom": 6.23, "band_gap_eV": 0.0, "states_at_fermi_level_per_eV_per_atom": 0.34, "unenhanced_sommerfeld_coefficient_mJ_per_K2_per_mol_of_atoms": 0.81, "density_g_per_cm3": 17.55, "volume_Å3_per_atom": 14.19, "magnetic_order": "none", "formation_energy_with_spin_orbit_eV_per_atom": -0.365, "band_gap_with_spin_orbit_eV": 0.0, "states_at_fermi_level_with_spin_orbit_per_eV_per_atom": 0.36, "dimensions_of_bonding": 3, "is_polar": false, "nearest_neighbours_Å": {"Ir–Ga": 2.61, "W–Ir": 2.74}, "neighbours": {"W": "8 Ir at 2.74 Å and 4 W at 2.85 Å [cuboctahedron]", "Ir1": "8 Ga at 2.61 Å and 4 Ir at 2.85 Å [cuboctahedron]", "Ir2": "4 Ga at 2.65 Å, 4 W at 2.74 Å and 4 Ir at 2.85 Å [cuboctahedron]", "Ga": "8 Ir (4 at 2.61 and 4 at 2.65 Å) and 4 Ga at 2.85 Å [cuboctahedron]"}, "shortest_distances_of_other_pairs_Å": {"W–Ga": 3.57}, "lowest_mixture_of_other_formulas": [{"formula": "Ir3Ga5", "space_group": "P-4n2", "share_of_atoms": 0.533, "formation_energy_eV_per_atom": -0.517, "structure_is_from": "the Materials Project"}, {"formula": "WIr2", "space_group": "Pnma", "share_of_atoms": 0.4, "formation_energy_eV_per_atom": -0.367, "structure_is_from": "Alexandria"}, {"formula": "WIr", "space_group": "Pmma", "share_of_atoms": 0.067, "formation_energy_eV_per_atom": -0.301, "structure_is_from": "the Materials Project"}], "energy_above_that_mixture_meV_per_atom": 52}, "structure": {"cell": {"a": 2.853, "c": 10.463}, "sites": [["W", "1a", 0, 0, 0], ["Ir", "1d", 0.5, 0.5, 0.5], ["Ir", "2h", 0.5, 0.5, 0.1771], ["Ga", "2g", 0, 0, 0.3415]], "relaxed_in": "r²SCAN", "before_relaxation": {"source": "a calculated one from the Alexandria database", "space_group": "P4/mmm", "cell": {"a": 2.867, "c": 10.685}, "sites": [["W", "1a", 0, 0, 0], ["Ir", "1d", 0.5, 0.5, 0.5], ["Ir", "2h", 0.5, 0.5, 0.1743], ["Ga", "2g", 0, 0, 0.3406]]}}, "notes_on_the_results": {"notes": ["No lower state came from starting with parallel or opposed spins."]}, "run_times": {"relaxation_and_ground_state": ["The learned potential PET-MAD, first guess at the structure, which DFT may not use (6 atoms): 15 s on 4 vCPUs (Intel Xeon).", "Our DFT code, r²SCAN single point, 11 runs: from 6 s (6 atoms, 128 k-points, spin-polarised) to 17 s (12 atoms, 200 k-points, spin-polarised, light settings) on 4 vCPUs (AMD EPYC), summing to 2.0 min.", "Our DFT code, r²SCAN relaxation (6 atoms, 486 k-points, 6 steps): 15 s on 4 vCPUs (AMD EPYC).", "Our DFT code, r²SCAN single point with band energies (6 atoms, 512 k-points, bands at 241 k-points): 15 s on 4 vCPUs (AMD EPYC).", "Our DFT code, r²SCAN single point with density of states (6 atoms, 200 k-points, 1,600-point k-mesh for the density of states): 12 s on 4 vCPUs (AMD EPYC).", "Our DFT code, r²SCAN+SOC single point with density of states (6 atoms, 200 k-points, 1,600-point k-mesh for the density of states): 11 s on 16 vCPUs (AMD EPYC).", "Together these used 15 vCPU-minutes."]}}